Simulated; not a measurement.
{"formula": "RbMnPuO6", "space_group": "P312", "property": "magnetic ground state among collinear orders", "method": {"name": "r²SCAN", "program": "dft", "known_error": "On compounds of Ce, Yb and the actinides in our tests, it told rightly whether a magnet has a net moment or is an antiferromagnet in 29 of 41, and gave moments to 30 of 43 that have no magnetic order."}, "notes": ["The moments are spins alone, and a site's is that within a sphere whose radius is about 0.4 of its atom's shortest bond.", "The values with spin–orbit coupling rest on a further run, with no atom moved and the spins started along c. All the others leave it out. A small change in an actinide's spin doesn't show that the coupling matters little.", "A partly filled 5f shell has several states in r²SCAN, and a calculation can end in one that is up to 0.1 eV per atom above the lowest, with another gap and another ranking of the magnetic orders.", "The moments on plutonium are the spins alone, without the orbital moment, which opposes the spin and is usually as large or larger. The real moments on plutonium, and their order, may be quite different, or they may vanish.", "r²SCAN puts the filled 5f levels of plutonium too high and the empty ones too low, so the real gap may be much wider than r²SCAN's, as it was by 1.5 to 2 eV in our tests of three dioxides.", "With spin–orbit coupling a gap in r²SCAN is usually too narrow, so it needn't be nearer the real one than the gap without."], "caution": "Some of these results are doubtful; see the notes after them.", "structure": {"cell": {"a": 5.182, "c": 6.363}, "sites": [["Rb", "1a", 0, 0, 0], ["Mn", "1d", "1/3", "2/3", 0.5], ["Pu", "1f", "2/3", "1/3", 0.5], ["O", "6l", 0.0147, 0.3797, 0.6662]], "relaxed_in": "r²SCAN", "starting_structure": "a calculated one from the Alexandria database"}, "values": {"magnetic_order": "ferromagnetic", "kind_of_order_is_decided_in_this_method": false, "net_moment_μB_per_formula_unit": 4.0, "magnetisation_T": 0.32, "site_moments_μB": {"Mn": 2.42, "Pu": 1.28, "O": -0.05}, "with_spin_orbit": {"sizes_of_spin_moments_μB": {"Mn": 2.42, "Pu": 1.16}, "net_spin_moment_μB_per_formula_unit": 3.95}, "without_it_on_the_same_k_points": {"sizes_of_spin_moments_μB": {"Mn": 2.42, "Pu": 1.28}, "net_spin_moment_μB_per_formula_unit": 4.0}, "list_of_orders": [{"order": "spins opposed in none of the Mn–Pu pairs at 2.99 Å, none at 5.98 Å and all of the Mn–Mn pairs at 6.36 Å", "energy_meV_per_magnetic_atom": 0.0}, {"order": "parallel spins", "energy_meV_per_magnetic_atom": 0}, {"order": "spins opposed in 1/3 of the Mn–Pu pairs at 2.99 Å, all at 5.98 Å and all of the Mn–Mn pairs at 6.36 Å", "energy_meV_per_magnetic_atom": 13.5}, {"order": "spins opposed in all of the Mn–Pu pairs at 2.99 Å, all at 5.98 Å and all of the Mn–Mn pairs at 6.36 Å", "energy_meV_per_magnetic_atom": 42}, {"order": "Mn opposed to Pu (spins opposed in all of the Mn–Pu pairs at 2.99 Å, all at 5.98 Å and none of the Mn–Mn pairs at 6.36 Å)", "energy_meV_per_magnetic_atom": 42}]}, "ground_state": {"method": "r²SCAN", "program": "dft", "energy_above_hull_meV_per_atom": 102}, "notes_on_the_results": {"notes": ["By their coarse meshes of k-points, the list's energies can be several meV off.", "The magnetic order is undecided, since the lowest states are too close to rank with confidence. One of them has opposed spins and no net moment, and the values are for another.", "This is the lowest state found from ten collinear starts. The list's distances and energies, per Mn or Pu atom, are from rougher runs with fewer k-points, on the structure relaxed from parallel spins. With the full k-points, and relaxed only where that promised a gain, the best other state lies within 0.1 meV per Mn or Pu atom of it. The list leaves out further states, from +13.5 up."]}}